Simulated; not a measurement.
{"material": "amorphous SiO₂/largely crystalline HfO₂ with an oxide layer of 75% Ta and 25% Al", "family": "dipole layers between amorphous silica and largely crystalline hafnia", "design": {"dopant": "Al", "codopant": "Ta", "share": 75}, "added_cations_1e14_per_cm2": {"Al": 1.81, "Ta": 5.44}, "method": "Learned potentials made this structure. NEP89 quenched the two films, and PET-MAD relaxed them, and then, with every mass set to 25 u, melted the middle of the stack at 5000 K, held it at 3200 K for 4.5 ps, cooled it to 1400 K in 9 ps and then to 100 K, and relaxed it. r²SCAN at 500 eV (PAW, Γ point, dipole correction) then relaxed it for up to 12 steps, towards 0.12 eV/Å. Atoms tagged 0 stayed where the potentials put them, and those tagged 2 moved as one body. The undoped stacks' and crystalline oxides' values were calculated beforehand in the DFT code, with the same PAW files. A threshold shift is the vacuum step of a blank, which is the same stack with a layer of HfO₂, less this stack's.", "check_against_measurements": "This method missed its check: for six elements, differences between mean shifts were 0.32 V off, where 0.25 was allowed and predicting no change gives 0.44. That supports a large change's direction, and not its size. The other quantities are unchecked. Measured with Al alone, in other stacks: +40 mV for each 10¹⁴/cm² (Suarez-Segovia et al., IEEE Electron Device Letters), and +0.12 V for 0.56 nm of its oxide (Zheng et al., IEEE Transactions on Electron Devices, 2022).", "limits": "There is no silicon channel, gate metal or fixed charge, and the layer was put at the interface by hand. The potentials have no explicit long-range electrostatics. PET-MAD's energies favour large dipoles more than r²SCAN's do, so it probably exaggerates differences between layers. The slab's free faces can set its gap. The melt's height is fixed by an assumed volume for each oxide, which the added thickness mostly repeats.", "note": "This is one small glass. Its step scatters from glass to glass by 0.6 to 1.2 V, depending on the layer, so only the mean of many is a prediction. A state's shares are as the DFT code divides it among the atoms, and another division would give other shares.", "zero_of_the_shifts": "The blank only adds HfO₂ to HfO₂, which should shift nothing, yet its vacuum step lies 0.26 ± 0.05 V from that of the stack with no layer, for an unknown cause. So the zero of these shifts is unsure by about that much, and those from the blank were mostly more negative than the measured ones.", "threshold_shift_of_all_cells_V": {"mean": 0.017, "standard_error": 0.079, "cells": 126, "mean_from_the_stack_with_no_layer": 0.278}, "r2SCAN": {"vacuum_step_hafnia_less_silica_eV": -2.882, "slab_gap_eV": 3.196, "highest_filled_state_shares": {"Si": 0.04, "O": 0.95, "Hf": 0.0, "Ta": 0.0, "Al": 0.01}, "lowest_empty_state_shares": {"Si": 0.0, "O": 0.37, "Hf": 0.11, "Ta": 0.52, "Al": 0.0}, "threshold_shift_V": 1.049, "largest_force_left_eV_per_angstrom": 0.259, "dopants": {"Al": {"effective_coordination_number": 4.24, "oxygen_bond_angstrom": 1.784, "share_of_its_oxygens_on_Si": 0.44, "share_of_its_oxygens_on_Hf": 0.56}, "Ta": {"effective_coordination_number": 4.98, "oxygen_bond_angstrom": 1.928, "share_of_its_oxygens_on_Si": 0.3, "share_of_its_oxygens_on_Hf": 0.59}}, "Si_O_Si_bridges": 41, "oxygens_on_one_Si": 14, "O_O_bonds": 0}, "structure_from_the_learned_potentials": {"cell_angstrom": [10.5, 10.5, 30.0], "elements": "Si O O O O Si O Si O O O O O O O O Si O O O O Si Si O Si Si Si Si O O O O O O O O O Si O O O Si Si O O O Si O Si Si Si Si O O Si O O O O O O O Si Si O O Si Si O Si O O Hf O O O Hf O O Hf O Hf Hf Hf O O O Hf Hf Hf O O O O O O O O O O O Hf O Hf Hf O O O Hf Hf O Hf O Hf O O O O O Hf Hf O O O O O Hf O O O O Hf Hf O Hf O O O O O O O Hf Hf O Ta O O Ta O Ta O O Al O O O Ta O O O O Al O O O O Ta Ta O", "tags": "11111001100110100000000001110111011111111100100110011011011010110000000121211111112121121212121212212222112111111121222221222111221221112222122211111111111111111111111111", "positions_angstrom": [[2.578, 0.173, 11.245], [5.228, 1.856, 12.311], [5.529, 9.66, 13.026], [1.371, 8.352, 14.386], [4.049, 0.062, 10.621], [8.188, 0.898, 7.078], [1.486, 5.811, 5.43], [4.68, 3.394, 12.434], [6.092, 7.235, 11.755], [5.612, 6.841, 7.426], [10.018, 4.666, 8.689], [5.776, 4.544, 11.971], [6.082, 7.33, 14.285], [2.063, 1.444, 8.05], [8.703, 9.345, 10.783], [3.98, 1.221, 6.101], [5.26, 0.381, 6.672], [0.76, 6.857, 7.745], [5.217, 0.581, 8.272], [10.128, 4.132, 6.182], [8.543, 2.496, 7.405], [6.962, 6.324, 8.225], [1.515, 7.2, 6.339], [6.756, 0.891, 6.266], [4.861, 9.972, 9.38], [0.225, 9.459, 14.762], [9.113, 5.664, 14.911], [6.042, 0.728, 13.195], [9.312, 0.175, 6.104], [2.273, 9.57, 17.341], [0.789, 0.446, 15.242], [6.301, 2.521, 17.174], [3.102, 7.544, 6.552], [2.458, 9.867, 12.624], [2.109, 1.673, 11.558], [3.803, 7.683, 13.054], [6.25, 9.433, 9.982], [0.525, 2.053, 11.397], [1.581, 10.14, 10.095], [0.178, 1.832, 9.773], [6.455, 5.629, 9.624], [2.752, 5.287, 11.153], [1.259, 4.335, 6.143], [4.125, 8.691, 8.687], [1.664, 5.516, 9.985], [7.865, 5.227, 7.359], [2.407, 1.551, 6.419], [9.564, 9.431, 13.706], [0.79, 4.684, 13.111], [0.943, 5.465, 8.566], [9.067, 4.085, 7.438], [7.777, 9.187, 9.48], [5.816, 1.212, 14.825], [0.387, 9.993, 7.969], [5.408, 8.043, 12.983], [2.233, 5.975, 17.035], [1.448, 0.438, 5.723], [10.127, 1.049, 12.189], [4.047, 6.139, 10.704], [7.754, 7.709, 8.657], [9.895, 5.407, 13.534], [8.077, 10.421, 8.424], [5.627, 5.864, 10.998], [2.796, 8.763, 13.722], [0.643, 8.482, 5.786], [5.111, 9.277, 6.347], [0.287, 9.986, 6.345], [4.492, 8.036, 7.23], [2.027, 2.975, 5.686], [0.948, 0.635, 8.97], [1.867, 4.512, 7.646], [0.425, 3.564, 12.005], [8.415, 9.72, 23.032], [0.985, 0.836, 18.621], [4.534, 9.713, 24.518], [9.037, 1.361, 18.547], [2.361, 2.695, 19.107], [7.563, 0.694, 12.829], [8.694, 2.638, 20.851], [2.234, 6.074, 19.108], [6.275, 4.538, 18.952], [4.939, 7.961, 20.511], [0.58, 0.958, 24.129], [7.392, 2.779, 19.076], [7.3, 0.971, 22.749], [1.453, 4.217, 14.556], [8.713, 1.069, 15.955], [5.832, 0.966, 24.142], [7.468, 6.147, 19.326], [3.172, 6.204, 23.038], [0.714, 9.798, 20.584], [1.725, 9.706, 24.556], [5.088, 4.806, 16.13], [4.534, 6.208, 24.52], [3.474, 6.311, 20.795], [1.727, 6.203, 24.557], [0.784, 2.642, 20.479], [6.98, 6.22, 24.57], [1.73, 2.705, 24.556], [0.754, 6.052, 20.581], [4.584, 4.463, 22.555], [0.582, 7.956, 24.133], [4.58, 0.961, 22.557], [0.582, 4.456, 24.132], [6.841, 0.718, 16.559], [3.463, 2.69, 20.887], [4.537, 2.715, 24.512], [8.773, 7.249, 15.185], [4.891, 4.471, 20.474], [10.256, 7.875, 20.478], [6.671, 8.08, 19.325], [4.897, 0.963, 20.493], [2.872, 3.045, 16.858], [10.115, 4.356, 20.387], [9.827, 0.97, 22.545], [3.521, 4.414, 19.037], [9.832, 7.965, 22.55], [4.585, 7.956, 22.56], [9.785, 9.72, 24.503], [5.831, 4.466, 24.144], [8.418, 6.219, 23.038], [7.444, 6.493, 17.246], [7.302, 7.968, 22.752], [6.98, 2.717, 24.564], [6.977, 9.717, 24.562], [5.901, 9.749, 20.991], [4.637, 2.945, 15.853], [8.705, 9.72, 20.689], [2.054, 0.956, 22.741], [9.786, 6.214, 24.511], [5.988, 2.689, 20.582], [8.416, 2.72, 23.034], [3.17, 9.707, 23.039], [3.376, 9.684, 20.902], [10.028, 1.006, 20.306], [6.6, 0.723, 19.07], [9.829, 4.468, 22.549], [2.058, 7.955, 22.748], [7.302, 4.473, 22.754], [2.054, 4.456, 22.743], [1.037, 4.39, 18.656], [9.788, 2.716, 24.505], [5.833, 7.963, 24.147], [3.17, 2.708, 23.034], [5.989, 6.191, 20.781], [2.223, 9.74, 19.262], [10.114, 5.324, 16.166], [5.006, 7.369, 16.673], [6.239, 6.176, 15.761], [3.825, 8.352, 18.83], [10.349, 1.045, 16.81], [7.643, 5.0, 14.993], [9.274, 7.527, 18.715], [7.194, 9.698, 19.768], [8.742, 4.422, 18.969], [7.613, 9.369, 17.145], [8.761, 6.256, 20.916], [1.318, 4.456, 16.427], [5.064, 10.373, 17.038], [3.643, 9.312, 14.993], [3.393, 3.825, 11.515], [1.876, 5.704, 12.471], [8.955, 10.292, 12.279], [0.266, 2.789, 16.751], [3.476, 0.924, 19.041], [1.366, 7.96, 19.174], [10.229, 9.126, 16.371], [8.788, 8.011, 16.936], [3.989, 8.946, 16.802], [4.304, 3.472, 14.014]]}, "structure_after_r2SCAN": {"cell_angstrom": [10.5, 10.5, 30.0], "elements": "Si O O O O Si O Si O O O O O O O O Si O O O O Si Si O Si Si Si Si O O O O O O O O O Si O O O Si Si O O O Si O Si Si Si Si O O Si O O O O O O O Si Si O O Si Si O Si O O Hf O O O Hf O O Hf O Hf Hf Hf O O O Hf Hf Hf O O O O O O O O O O O Hf O Hf Hf O O O Hf Hf O Hf O Hf O O O O O Hf Hf O O O O O Hf O O O O Hf Hf O Hf O O O O O O O Hf Hf O Ta O O Ta O Ta O O Al O O O Ta O O O O Al O O O O Ta Ta O", "tags": "11111001100110100000000001110111011111111100100110011011011010110000000121211111112121121212121212212222112111111121222221222111221221112222122211111111111111111111111111", "positions_angstrom": [[2.532, 0.077, 11.25], [5.382, 1.749, 12.161], [5.372, 9.559, 12.829], [1.447, 8.169, 14.401], [3.99, 0.074, 10.586], [8.188, 0.898, 7.078], [1.486, 5.811, 5.43], [4.654, 3.217, 12.239], [6.136, 7.111, 11.704], [5.612, 6.841, 7.426], [10.018, 4.666, 8.689], [5.733, 4.442, 11.95], [6.149, 7.39, 14.222], [2.063, 1.444, 8.05], [8.71, 9.312, 10.754], [3.98, 1.221, 6.101], [5.26, 0.381, 6.672], [0.76, 6.857, 7.745], [5.217, 0.581, 8.272], [10.128, 4.132, 6.182], [8.543, 2.496, 7.405], [6.962, 6.324, 8.225], [1.515, 7.2, 6.339], [6.756, 0.891, 6.266], [4.861, 9.972, 9.38], [0.32, 9.332, 14.672], [9.192, 5.706, 14.685], [5.989, 0.557, 13.112], [9.312, 0.175, 6.104], [2.343, 9.373, 17.17], [0.837, 0.338, 15.138], [6.179, 2.324, 16.98], [3.102, 7.544, 6.552], [2.44, 9.632, 12.541], [2.01, 1.519, 11.735], [3.838, 7.474, 13.002], [6.247, 9.436, 9.996], [0.47, 2.005, 11.413], [1.526, 10.109, 10.095], [0.204, 1.824, 9.788], [6.52, 5.545, 9.598], [2.832, 5.142, 11.012], [1.259, 4.335, 6.143], [4.125, 8.691, 8.687], [1.666, 5.503, 9.98], [7.865, 5.227, 7.359], [2.407, 1.551, 6.419], [9.768, 9.302, 13.519], [0.886, 4.648, 13.002], [0.943, 5.465, 8.566], [9.067, 4.085, 7.438], [7.77, 9.182, 9.461], [5.631, 1.008, 14.736], [0.387, 9.993, 7.969], [5.407, 7.944, 12.878], [2.209, 5.884, 16.88], [1.448, 0.438, 5.723], [9.909, 1.146, 12.166], [4.106, 6.026, 10.586], [7.754, 7.709, 8.657], [10.064, 5.522, 13.357], [8.077, 10.421, 8.424], [5.664, 5.749, 10.944], [2.833, 8.566, 13.648], [0.643, 8.482, 5.786], [5.111, 9.277, 6.347], [0.287, 9.986, 6.345], [4.492, 8.036, 7.23], [2.027, 2.975, 5.686], [0.948, 0.635, 8.97], [1.867, 4.512, 7.646], [0.448, 3.546, 11.929], [8.39, 9.543, 22.81], [0.932, 0.642, 18.39], [4.509, 9.536, 24.297], [9.01, 1.289, 18.349], [2.348, 2.555, 18.882], [7.535, 0.357, 13.022], [8.663, 2.478, 20.649], [2.248, 5.998, 18.944], [6.227, 4.376, 18.708], [4.943, 7.766, 20.301], [0.555, 0.781, 23.908], [7.35, 2.64, 18.875], [7.274, 0.794, 22.527], [1.436, 4.127, 14.463], [8.621, 0.864, 15.772], [5.806, 0.789, 23.921], [7.435, 5.961, 19.1], [3.147, 6.027, 22.816], [0.698, 9.672, 20.409], [1.7, 9.529, 24.335], [5.227, 4.523, 15.638], [4.509, 6.03, 24.298], [3.463, 6.114, 20.648], [1.701, 6.026, 24.335], [0.754, 2.481, 20.237], [6.954, 6.042, 24.349], [1.704, 2.527, 24.334], [0.741, 5.918, 20.396], [4.559, 4.286, 22.333], [0.557, 7.779, 23.912], [4.555, 0.784, 22.336], [0.556, 4.279, 23.911], [6.77, 0.536, 16.447], [3.441, 2.52, 20.666], [4.512, 2.538, 24.29], [8.807, 7.271, 15.0], [4.862, 4.3, 20.263], [10.203, 7.734, 20.27], [6.61, 7.848, 19.087], [4.892, 0.786, 20.257], [2.805, 2.925, 16.702], [10.106, 4.219, 20.162], [9.802, 0.793, 22.324], [3.478, 4.28, 18.849], [9.806, 7.788, 22.328], [4.559, 7.778, 22.338], [9.759, 9.542, 24.282], [5.806, 4.289, 23.923], [8.392, 6.042, 22.816], [7.421, 6.402, 17.004], [7.277, 7.79, 22.531], [6.955, 2.54, 24.343], [6.952, 9.54, 24.34], [5.905, 9.573, 20.655], [4.527, 2.736, 15.592], [8.674, 9.523, 20.38], [2.028, 0.779, 22.52], [9.76, 6.037, 24.289], [5.964, 2.528, 20.386], [8.39, 2.543, 22.812], [3.145, 9.53, 22.818], [3.373, 9.504, 20.656], [9.987, 0.853, 20.09], [6.568, 0.613, 18.83], [9.804, 4.291, 22.327], [2.033, 7.777, 22.526], [7.277, 4.296, 22.532], [2.029, 4.278, 22.521], [1.005, 4.274, 18.465], [9.762, 2.539, 24.284], [5.808, 7.786, 23.925], [3.145, 2.53, 22.813], [5.986, 5.993, 20.59], [2.177, 9.58, 19.054], [10.098, 5.334, 16.006], [4.855, 6.907, 16.488], [6.28, 6.006, 15.495], [3.706, 7.912, 18.664], [10.267, 0.953, 16.619], [7.751, 4.982, 14.684], [9.286, 7.229, 18.508], [7.195, 9.502, 19.343], [8.714, 4.26, 18.76], [7.803, 9.323, 17.348], [8.728, 6.086, 20.705], [1.254, 4.374, 16.311], [5.267, 9.805, 16.987], [3.714, 9.132, 14.894], [3.451, 3.626, 11.196], [2.104, 5.522, 12.422], [8.962, 10.213, 12.248], [0.149, 2.705, 16.541], [3.455, 0.765, 18.811], [1.258, 7.84, 18.957], [10.237, 9.045, 16.26], [8.829, 7.883, 16.804], [4.005, 8.566, 16.66], [4.073, 3.165, 13.76]]}, "run_times": ["melt and quench of 2 cells with the learned potential PET-MAD, 64 runs (170 atoms): 2,696 to 5,265 s each on 4 vCPUs (AMD EPYC, Intel Xeon).", "r²SCAN relaxation, 128 runs (170 atoms): 122 to 1,030 s each on 16 vCPUs (AMD EPYC, Intel Xeon).", "HSE06 single point, 4 runs (170 atoms): 577 to 1,175 s each on 16 vCPUs (Intel Xeon)."]}